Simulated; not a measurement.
{"defect": "a vacancy of Si", "place": "6.7 Å into the Si₀.₇₅Ge₀.₂₅ from interface 1, strained Si₀.₇₅Ge₀.₂₅(110) under SiO₂", "stack": "SiO₂ on strained Si₀.₇₅Ge₀.₂₅(110)", "series": ["the Si vacancy in a stack of SiO₂ on strained Si₀.₇₅Ge₀.₂₅(110), by its depth at interface 1, strained Si₀.₇₅Ge₀.₂₅(110) under SiO₂"], "model": "The clean cell has 231 atoms and is 10.9 × 11.5 Å in the plane. It repeats 19 Å of Si₀.₇₅Ge₀.₂₅ and 12 Å of amorphous SiO₂, with no vacuum. In the plane the Si₀.₇₅Ge₀.₂₅ has r²SCAN's lattice constant of Si (a = 5.444 Å). The alloy has its share of Ge in each plane, at random, but its atoms that bond to the film's anions are all Si, and so are those that bear H. Its band edges are those of a 16-atom cell, which in r²SCAN lay within 0.06 eV (about 10% of the gap) of the mean of six random 64-atom ones. The film is one small, fully bonded network of about 2.3 g/cm³, which stands in for the glass. The channel's atoms with one, two and three bonds to O number 10, 1 and 0 at interface 1, and 10, 0 and 0 at interface 2. The cell has the bonds of a model of SiO₂ on Si(110). That is one of 48 networks that were annealed by switching bonds under a model of springs, with six H atoms on chosen sorts of site. The learned potential PET-MAD relaxed the lowest, and r²SCAN chose among eight for a low energy, a clean gap, a small field in the channel and a usual density. The cell was aged until 47 anneals and pushes with PET-MAD proposed nothing that r²SCAN put 0.01 eV lower. r²SCAN then relaxed its atoms and its period. A real interface has many local structures, and this is only one.", "method": "Plane-wave PAW DFT in our DFT code, with waves that fade out about a cutoff of 510 eV and end at 561, the one k-point (¼, ¼, ¼) and 0.01 eV of Gaussian smearing. The meta-GGA r²SCAN and the screened hybrid HSE06 each relaxed all the atoms, at a fixed lattice. The learned potential PET-MAD, which knows no charge, relaxed 66 starts near this site and proposed 24 forms. Rough neutral single points, and then the relaxed states' orbitals, suggested which charges could be stable with the Fermi level between about -0.2 and 1.1 eV on HSE06's scale below. No charge past ±4 was tried, nor past ±2 in a cell that differs from the clean one only by an O atom or an added H. r²SCAN relaxed the likeliest forms, and some that were built by rule, with the charge +2, +1, 0, −1, −2, −3 or −4. In each charge that it held, it also relaxed any new form among the lowest two that another learned potential found from those forms and 32 or more distortions. That search had two rounds, whose starts and forms are counted together, repeats included. The second had more and other distortions, and handed up to twice as many forms to r²SCAN. HSE06 relaxed the lowest of them and further starts, with the charge +2, +1, 0, −1, −2, −3 or −4. Each charge's lowest state was then solved again, in every functional, with a free spin and a search for lower electronic states. A charge counts only if it stays at the defect. Its periodic images are removed by this study's own solution of Komsa and Pasquarello's model, with a Gaussian charge and a fitted dipole between layers of calculated permittivity, lined up at the far atoms. As a check, HSE06 relaxed each state again in a cell of twice the area, without that search. A layer's band edges are calculated apart, in the same functional on a k-mesh, and lined up by the potential at its inner atoms. They are the bulk material's, and lack a thin layer's confinement, though a monolayer's are those of the lone sheet. A crystal's have r²SCAN's shift from spin–orbit coupling, which nothing else has, and a glass's lie in the tails of its bands. No energy has vibrations or temperature.", "known_errors": "Against 10 measured levels of dangling bonds at Si and SiC under SiO₂, HSE06 was 0.58 eV off on average (28% of the gap). That failed our check, as it did no better between like cases than predicting no change. On Si its +1/0 levels were on average 0.31 eV too low (28%), and its 0/−1 levels 0.13 eV too high (12%). On SiC those of a C adatom over a second-layer C, which may not be the measured centre, were 2.01 eV too high (62%). Against 46 measured levels of main-group defects in bulk crystals, placed in the middle of such stacks' channels, HSE06 gave a value for 43, and was 0.13 eV off on average (7% of the gap). That missed our marks, but beat predicting no change between like cases. Against 24 measured levels of transition metals placed likewise, HSE06 was 0.18 eV off on average (13% of the gap). That passed our check. Against 9 measured levels in insulators, which are less surely assigned, HSE06 gave a value for 7, and was 0.54 eV off on average (8% of the insulator's calculated gap), mostly too low. That missed our marks, but beat predicting no change between like cases. Against 36 measured valence offsets at insulators, HSE06 was 0.73 eV off on average (36% of their size), mostly too low. That missed our marks, but beat predicting no change between like cases. HSE06's isotropic hyperfine couplings were a median of 22% from 9 measured ones. That missed our marks, but beat predicting no change between like cases. A 4×4 k-mesh moved r²SCAN's formation energies of seven defects by up to 0.03 eV (about 1%) in a stack on Si that is 12 Å wide, and a Si vacancy's by 0.18 eV (about 5%) in one of 11 Å. The search for forms had one round unless the method says two, and it can miss a lower one, above all in a glass. After one round, a harder search put some charge over 0.1 eV lower in r²SCAN in 18 of 70 random defects, by 0.55 eV on average (19% of those formation energies) and up to 1.3. After two, a third round did so in 8 of 50 others, by 0.47 eV on average (23% of those formation energies) and up to 1.0. A state with fewer than two unpaired electrons had our DFT code's light search for lower electronic states, and its standard one lowered none of 180 such states. In 139 defects, VASP's r²SCAN levels on the same structures differed by 0.02 eV on average (0.8% of the first layer's HSE06 gap).", "notes": ["At a level outside the gap of Si₀.₇₅Ge₀.₂₅, one of the two charges would in time give its carrier to those bands. It stays at the defect here, since this thin cell's gap is wider or its own atoms hold it."], "conventions": "Edges, levels and orbitals count from each functional's own valence edge of Si₀.₇₅Ge₀.₂₅, where that layer comes nearest to the defect. A formation energy has the Fermi level there, and exchanges atoms with Si. A solid element has its r²SCAN structure, a dense k-mesh, and no spin unless it's Cr, Mn, Fe, Co or Ni. Atoms keep their numbers in the clean stack. The near atoms' places count from the defect's centre, with z across the layers. Each is at its periodic image nearest that, so a bond may cross the cell's edge. An IAO charge is an atom's charge in our DFT code's intrinsic atomic orbitals. A distortion includes any shift of whole layers against each other, which so small a cell can exaggerate.", "the_site_in_the_clean_stack_in_HSE06": {"atoms": [{"atom": "Si76", "bonds_angstrom": ["Si 2.356", "Si 2.360", "Ge 2.377", "Ge 2.388"], "bond_angles_degrees": [107.6, 107.8, 108.5, 109.6, 111.0, 112.2], "iao_charge": 0.05}], "distances_between_its_neighbours_angstrom": [3.83, 3.84, 3.85, 3.87, 3.91, 3.91]}, "band_edges_eV": {"HSE06": {"Si₀.₇₅Ge₀.₂₅": {"valence": 0.0, "conduction": 0.9}, "amorphous SiO₂": {"valence": -3.82, "conduction": 3.65}}, "HISS": {"Si₀.₇₅Ge₀.₂₅": {"valence": 0.0, "conduction": 1.16}, "amorphous SiO₂": {"valence": -4.33, "conduction": 4.21}}, "TASK": {"Si₀.₇₅Ge₀.₂₅": {"valence": 0.0, "conduction": 0.82}, "amorphous SiO₂": {"valence": -3.57, "conduction": 4.93}}, "r²SCAN": {"Si₀.₇₅Ge₀.₂₅": {"valence": 0.0, "conduction": 0.55}, "amorphous SiO₂": {"valence": -3.22, "conduction": 3.15}}, "G₀W₀ from HSE06, in the bulk crystal, on HSE06's scale, with no like correction to the defect's levels": {"known_error": "G₀W₀'s edges aren't shown to be better than the hybrids'. It has no vertex terms or vibrations, its gap of Si is 1.41 eV, or 26% over the 1.12 measured at room temperature, and a start from r²SCAN made seven crystals' gaps 6 to 15% narrower.", "Si₀.₇₅Ge₀.₂₅": {"valence": -0.55, "conduction": 0.61}}}, "lowest held charges as the Fermi level rises through the gap of Si₀.₇₅Ge₀.₂₅": {"HSE06": ["0", "−1", "−2"], "HISS": ["0", "−1", "−2"], "TASK": ["0", "−1", "−2"], "r²SCAN": ["0", "−1"]}, "charge_transition_levels": [{"charges": "+1/0", "eV": {"HSE06": -0.3, "HISS": -0.01, "TASK": -0.5, "r²SCAN": -0.37}, "against Si₀.₇₅Ge₀.₂₅": {"under the valence edge": ["HSE06", "HISS", "TASK", "r²SCAN"]}, "in_HSE06": {"both_charges_can_be_the_lowest": true, "from the edges of Si₀.₇₅Ge₀.₂₅, eV": {"over_valence": -0.3, "under_conduction": 1.19}, "from the edges of amorphous SiO₂, eV": {"over_valence": 3.53, "under_conduction": 3.94}, "at the fixed atoms of charge +1": {"vertical_level_eV": 0.12, "relaxation_energy_eV": 0.42}, "eV in a cell of twice the area": -0.3}}, {"charges": "0/−1", "eV": {"HSE06": 0.55, "HISS": 0.74, "TASK": 0.4, "r²SCAN": 0.31}, "against Si₀.₇₅Ge₀.₂₅": {"in the gap": ["HSE06", "HISS", "TASK", "r²SCAN"]}, "in_HSE06": {"both_charges_can_be_the_lowest": true, "mass_weighted_distortion_angstrom_root_u": 4.0, "from the edges of Si₀.₇₅Ge₀.₂₅, eV": {"over_valence": 0.55, "under_conduction": 0.35}, "from the edges of amorphous SiO₂, eV": {"over_valence": 4.37, "under_conduction": 3.1}, "at the fixed atoms of charge 0": {"vertical_level_eV": 0.72, "relaxation_energy_eV": 0.18}, "at the fixed atoms of charge −1": {"vertical_level_eV": 0.34, "relaxation_energy_eV": 0.21}, "eV in a cell of twice the area": 0.57}}, {"charges": "−1/−2", "eV": {"HSE06": 0.82, "HISS": 1.14, "TASK": 0.77, "r²SCAN": 0.62}, "against Si₀.₇₅Ge₀.₂₅": {"in the gap": ["HSE06", "HISS", "TASK"], "over the conduction edge": ["r²SCAN"]}, "in_HSE06": {"both_charges_can_be_the_lowest": true, "mass_weighted_distortion_angstrom_root_u": 5.6, "from the edges of Si₀.₇₅Ge₀.₂₅, eV": {"over_valence": 0.82, "under_conduction": 0.08}, "from the edges of amorphous SiO₂, eV": {"over_valence": 4.64, "under_conduction": 2.83}, "at the fixed atoms of charge −1": {"vertical_level_eV": 1.06, "relaxation_energy_eV": 0.25}, "at the fixed atoms of charge −2": {"vertical_level_eV": 0.54, "relaxation_energy_eV": 0.28}, "eV in a cell of twice the area": 0.8}}, {"charges": "−2/−3", "eV": {"HSE06": 1.28, "HISS": 1.58, "TASK": 1.24, "r²SCAN": 1.02}, "against Si₀.₇₅Ge₀.₂₅": {"over the conduction edge": ["HSE06", "HISS", "TASK", "r²SCAN"]}, "in_HSE06": {"both_charges_can_be_the_lowest": true, "from the edges of Si₀.₇₅Ge₀.₂₅, eV": {"over_valence": 1.28, "under_conduction": -0.39}, "from the edges of amorphous SiO₂, eV": {"over_valence": 5.11, "under_conduction": 2.36}, "at the fixed atoms of charge −2": {"vertical_level_eV": 1.44, "relaxation_energy_eV": 0.16}, "at the fixed atoms of charge −3": {"vertical_level_eV": 1.16, "relaxation_energy_eV": 0.12}, "eV in a cell of twice the area": 1.3}}], "U = E(q+1) + E(q−1) − 2E(q), in eV, by q": {"+1": {"r²SCAN": 0.1}, "0": {"HSE06": 0.84, "HISS": 0.75, "TASK": 0.9, "r²SCAN": 0.68}, "−1": {"HSE06": 0.27, "HISS": 0.4, "TASK": 0.37, "r²SCAN": 0.31}, "−2": {"HSE06": 0.47, "HISS": 0.44, "TASK": 0.47, "r²SCAN": 0.4}, "−3": {"r²SCAN": 0.23}}, "charge_states": [{"charge": "+1", "formation_energy_eV": {"HSE06": 3.79, "HISS": 4.1, "r²SCAN": 3.76}, "in_HSE06": {"net_spin_moment_mu_B": 1, "atoms": [{"atom": "Si68", "bonds_angstrom": {"Si60": 2.356, "Si67": 2.367, "Si66": 2.424}, "bond_angles_degrees": [99.4, 102.0, 107.8], "iao_charge": 0.0, "iao_charge_in_the_clean_stack": 0.0}, {"atom": "Si96", "bonds_angstrom": {"Si108": 2.33, "Si93": 2.34, "Ge87": 2.37}, "bond_angles_degrees": [109.5, 109.7, 111.4], "iao_charge": -0.02, "iao_charge_in_the_clean_stack": 0.03}, {"atom": "Ge84", "bonds_angstrom": {"Si70": 2.435, "Si74": 2.452, "Si94": 2.524}, "bond_angles_degrees": [98.4, 102.2, 104.9], "iao_charge": -0.08, "iao_charge_in_the_clean_stack": -0.09}, {"atom": "Ge81", "bonds_angstrom": {"Si90": 2.36, "Si82": 2.385, "Ge69": 2.408}, "bond_angles_degrees": [111.6, 114.1, 116.1], "iao_charge": 0.09, "iao_charge_in_the_clean_stack": -0.06}], "distances_across_the_defect_angstrom": {"Si68–Ge84": 2.99, "Si96–Ge84": 3.68, "Ge84–Ge81": 3.72, "Si68–Ge81": 3.82, "Si68–Si96": 3.88, "Si96–Ge81": 4.17}, "largest_move_of_a_host_atom_angstrom": {"within 5 Å": 0.51, "beyond": 0.19}, "hirshfeld_spins": {"Si96": 0.48}, "hyperfine_couplings_MHz": [{"atom": "Si96", "isotope": "Si-29", "isotropic": -294.3, "principal_values": [-414.7, -234.6, -233.5]}, {"atom": "Si103", "isotope": "Si-29", "isotropic": -43.6, "principal_values": [-54.5, -38.7, -37.8]}, {"atom": "Si68", "isotope": "Si-29", "isotropic": -43.8, "principal_values": [-53.0, -39.9, -38.5]}, {"atom": "Ge84", "isotope": "Ge-73", "isotropic": -16.4, "principal_values": [-17.3, -16.4, -15.4]}], "localised_orbitals": [{"eV": 0.13, "spin": "down", "filling": 0.0, "share_on_the_near_atoms": 0.64, "largest_shares": {"Ge81": 0.28, "Ge84": 0.06, "Si68": 0.06, "Si74": 0.04}}, {"eV": 0.15, "spin": "up", "filling": 0.0, "share_on_the_near_atoms": 0.63, "largest_shares": {"Ge81": 0.27, "Si68": 0.06, "Ge84": 0.06, "Si74": 0.04}}, {"eV": 0.44, "spin": "down", "filling": 0.0, "share_on_the_near_atoms": 0.65, "largest_shares": {"Si68": 0.18, "Ge84": 0.12, "Si96": 0.08, "Si94": 0.07}}], "included_correction_for_periodic_images_eV": 0.03, "near_atoms_angstrom": {"Ge84": [1.09, 1.59, -0.25], "Si68": [-1.03, 0.17, -1.82], "Si96": [-1.33, 0.04, 2.05], "Ge81": [1.51, -2.11, -0.1], "Si94": [2.54, 1.73, 1.81], "Si66": [-2.49, -1.76, -1.91], "Si74": [-0.02, 3.76, -0.06], "Ge87": [-2.64, -1.93, 1.9], "Si67": [-2.65, 1.9, -1.93], "Si90": [2.76, -1.93, 1.89], "Si93": [-2.73, 1.92, 1.96], "Si70": [2.71, 1.87, -2.05], "Si60": [0.05, 0.07, -3.91], "Si82": [0.0, -3.95, -0.02], "Ge69": [2.83, -1.9, -2.11], "Si108": [-0.09, 0.01, 4.02], "Ge106": [1.29, -1.96, 3.76]}}, "change of HSE06's formation energy in a cell of twice the area, eV": 0.05}, {"charge": "0", "formation_energy_eV": {"HSE06": 3.49, "HISS": 4.09, "r²SCAN": 3.39}, "in_HSE06": {"net_spin_moment_mu_B": 0, "atoms": [{"atom": "Si68", "bonds_angstrom": {"Si66": 2.335, "Si60": 2.348, "Si67": 2.46}, "bond_angles_degrees": [98.8, 101.0, 106.3], "iao_charge": -0.02, "iao_charge_in_the_clean_stack": 0.0}, {"atom": "Si96", "bonds_angstrom": {"Si93": 2.352, "Si108": 2.368, "Ge87": 2.497}, "bond_angles_degrees": [100.5, 100.8, 107.7], "iao_charge": 0.04, "iao_charge_in_the_clean_stack": 0.03}, {"atom": "Ge84", "bonds_angstrom": {"Si94": 2.404, "Si74": 2.411, "Si70": 2.577}, "bond_angles_degrees": [99.6, 100.8, 107.1], "iao_charge": -0.07, "iao_charge_in_the_clean_stack": -0.09}, {"atom": "Ge81", "bonds_angstrom": {"Si82": 2.407, "Ge69": 2.441, "Si90": 2.522}, "bond_angles_degrees": [98.2, 99.6, 106.6], "iao_charge": -0.06, "iao_charge_in_the_clean_stack": -0.06}], "distances_across_the_defect_angstrom": {"Si68–Ge81": 2.92, "Si96–Ge84": 2.94, "Ge84–Ge81": 3.5, "Si68–Ge84": 3.55, "Si96–Ge81": 3.66, "Si68–Si96": 3.68}, "largest_move_of_a_host_atom_angstrom": {"within 5 Å": 0.51, "beyond": 0.22}, "localised_orbitals": [{"eV": 0.69, "spin": "both", "filling": 0.0, "share_on_the_near_atoms": 0.64, "largest_shares": {"Si96": 0.13, "Ge84": 0.12, "Si68": 0.07, "Si70": 0.06}}, {"eV": 0.86, "spin": "both", "filling": 0.0, "share_on_the_near_atoms": 0.61, "largest_shares": {"Ge81": 0.11, "Si68": 0.11, "Ge84": 0.08, "Si96": 0.06}}], "included_correction_for_periodic_images_eV": 0.0, "near_atoms_angstrom": {"Ge84": [1.06, 1.71, 0.25], "Ge81": [1.06, -1.74, -0.34], "Si68": [-1.02, -0.3, -1.81], "Si96": [-1.03, 0.35, 1.81], "Ge87": [-2.44, -1.71, 1.76], "Si67": [-2.52, 1.65, -1.84], "Si90": [2.58, -1.77, 1.67], "Si70": [2.56, 1.74, -1.84], "Si74": [0.0, 3.86, 0.02], "Si66": [-2.63, -1.99, -2.03], "Si94": [2.71, 1.92, 1.99], "Si93": [-2.68, 2.02, 1.95], "Si82": [0.02, -3.89, -0.09], "Si60": [0.01, -0.1, -3.91], "Si108": [-0.03, 0.14, 3.95], "Ge69": [2.77, -1.99, -2.07], "Ge106": [1.32, -1.84, 3.68]}}, "change of HSE06's formation energy in a cell of twice the area, eV": 0.04, "higher_forms_without_the_electronic_search": {"HSE06": [{"eV_higher": 0.22, "net_spin_moment_mu_B": 0}], "r²SCAN": [{"eV_higher": 0.19, "net_spin_moment_mu_B": 0}, {"eV_higher": 1.52, "net_spin_moment_mu_B": 0, "new_bonds_angstrom": {"Si56–Si68": 2.53}, "broken_bonds_angstrom": {"Si56–Si67": 3.67}}]}}, {"charge": "−1", "formation_energy_eV": {"HSE06": 4.04, "HISS": 4.82, "r²SCAN": 3.7}, "in_HSE06": {"net_spin_moment_mu_B": 1, "atoms": [{"atom": "Si68", "bonds_angstrom": {"Si66": 2.351, "Si60": 2.361, "Si67": 2.463}, "bond_angles_degrees": [97.6, 100.2, 105.5], "iao_charge": 0.01, "iao_charge_in_the_clean_stack": 0.0}, {"atom": "Si96", "bonds_angstrom": {"Si93": 2.345, "Si108": 2.351, "Ge87": 2.429}, "bond_angles_degrees": [102.9, 102.9, 105.8], "iao_charge": -0.09, "iao_charge_in_the_clean_stack": 0.03}, {"atom": "Ge84", "bonds_angstrom": {"Si74": 2.41, "Si94": 2.416, "Si70": 2.496}, "bond_angles_degrees": [100.9, 101.0, 101.9], "iao_charge": -0.2, "iao_charge_in_the_clean_stack": -0.09}, {"atom": "Ge81", "bonds_angstrom": {"Si82": 2.412, "Ge69": 2.461, "Si90": 2.523}, "bond_angles_degrees": [96.7, 98.3, 106.0], "iao_charge": -0.03, "iao_charge_in_the_clean_stack": -0.06}], "distances_across_the_defect_angstrom": {"Si68–Ge81": 2.84, "Si96–Ge84": 3.22, "Si68–Ge84": 3.38, "Ge84–Ge81": 3.39, "Si96–Ge81": 3.59, "Si68–Si96": 3.63}, "largest_move_of_a_host_atom_angstrom": {"within 5 Å": 0.52, "beyond": 0.21}, "hirshfeld_spins": {"Si96": 0.25, "Ge84": 0.17, "Si70": 0.08, "Ge87": 0.05}, "hyperfine_couplings_MHz": [{"atom": "Si96", "isotope": "Si-29", "isotropic": -407.9, "principal_values": [-465.6, -380.0, -378.0]}, {"atom": "Ge84", "isotope": "Ge-73", "isotropic": -208.5, "principal_values": [-221.7, -203.4, -200.4]}, {"atom": "Si70", "isotope": "Si-29", "isotropic": -95.8, "principal_values": [-114.2, -87.6, -85.6]}, {"atom": "Si103", "isotope": "Si-29", "isotropic": -49.7, "principal_values": [-58.0, -45.8, -45.1]}], "localised_orbitals": [{"eV": -0.11, "spin": "up", "filling": 1.0, "share_on_the_near_atoms": 0.48, "largest_shares": {"Si68": 0.07, "Ge84": 0.07, "Si96": 0.06, "Ge81": 0.04}}, {"eV": 0.03, "spin": "down", "filling": 1.0, "share_on_the_near_atoms": 0.59, "largest_shares": {"Ge84": 0.12, "Si96": 0.09, "Si68": 0.07, "Ge81": 0.05}}, {"eV": 0.38, "spin": "up", "filling": 1.0, "share_on_the_near_atoms": 0.67, "largest_shares": {"Ge84": 0.19, "Si96": 0.18, "Si70": 0.07, "Ge87": 0.04}}, {"eV": 1.05, "spin": "down", "filling": 0.0, "share_on_the_near_atoms": 0.64, "largest_shares": {"Si96": 0.13, "Si68": 0.09, "Ge84": 0.08, "Ge81": 0.07}}, {"eV": 1.12, "spin": "up", "filling": 0.0, "share_on_the_near_atoms": 0.59, "largest_shares": {"Si68": 0.15, "Ge81": 0.14, "Si90": 0.07, "Si67": 0.05}}, {"eV": 1.21, "spin": "down", "filling": 0.0, "share_on_the_near_atoms": 0.61, "largest_shares": {"Ge81": 0.09, "Si68": 0.09, "Ge84": 0.09, "Si96": 0.09}}], "included_correction_for_periodic_images_eV": 0.04, "near_atoms_angstrom": {"Ge81": [1.02, -1.69, -0.33], "Ge84": [1.11, 1.67, 0.06], "Si68": [-0.97, -0.27, -1.76], "Si96": [-1.13, 0.2, 1.84], "Si67": [-2.49, 1.67, -1.82], "Si90": [2.56, -1.76, 1.67], "Ge87": [-2.54, -1.78, 1.85], "Si70": [2.66, 1.84, -1.89], "Si94": [2.67, 1.92, 1.89], "Si66": [-2.6, -1.95, -1.99], "Si74": [0.06, 3.83, 0.0], "Si93": [-2.68, 1.95, 1.97], "Si82": [0.02, -3.87, -0.07], "Si60": [0.04, -0.07, -3.88], "Ge69": [2.76, -1.94, -2.05], "Si108": [-0.09, 0.1, 3.95], "Ge106": [1.29, -1.85, 3.68]}}, "change of HSE06's formation energy in a cell of twice the area, eV": 0.06, "higher_forms_without_the_electronic_search": {"r²SCAN": [{"eV_higher": 0.13, "net_spin_moment_mu_B": 1}, {"eV_higher": 1.26, "net_spin_moment_mu_B": 1, "new_bonds_angstrom": {"Si68–Ge81": 2.59, "Ge84–Si90": 2.48, "Si90–Si96": 2.35}, "broken_bonds_angstrom": {"Si85–Si90": 4.57, "Si90–Si95": 3.32}}, {"eV_higher": 1.38, "net_spin_moment_mu_B": 1, "new_bonds_angstrom": {"Si56–Si68": 2.54}, "broken_bonds_angstrom": {"Si56–Si67": 3.75}}]}}, {"charge": "−2", "formation_energy_eV": {"HSE06": 4.86, "HISS": 5.96, "r²SCAN": 4.31}, "in_HSE06": {"net_spin_moment_mu_B": 0, "atoms": [{"atom": "Si68", "bonds_angstrom": {"Si60": 2.374, "Si66": 2.433, "Si67": 2.448}, "bond_angles_degrees": [93.2, 99.3, 99.8], "iao_charge": 0.04, "iao_charge_in_the_clean_stack": 0.0}, {"atom": "Si96", "bonds_angstrom": {"Si108": 2.343, "Si93": 2.367, "Ge87": 2.407}, "bond_angles_degrees": [100.5, 101.4, 102.2], "iao_charge": -0.2, "iao_charge_in_the_clean_stack": 0.03}, {"atom": "Ge84", "bonds_angstrom": {"Si74": 2.395, "Si70": 2.457, "Si94": 2.488}, "bond_angles_degrees": [98.3, 98.6, 103.7], "iao_charge": -0.16, "iao_charge_in_the_clean_stack": -0.09}, {"atom": "Ge81", "bonds_angstrom": {"Si82": 2.397, "Si90": 2.484, "Ge69": 2.494}, "bond_angles_degrees": [95.2, 98.5, 104.6], "iao_charge": -0.1, "iao_charge_in_the_clean_stack": -0.06}], "distances_across_the_defect_angstrom": {"Si68–Ge81": 2.87, "Si68–Ge84": 2.91, "Si96–Ge84": 3.31, "Ge84–Ge81": 3.37, "Si96–Ge81": 3.4, "Si68–Si96": 3.46}, "largest_move_of_a_host_atom_angstrom": {"within 5 Å": 0.57, "beyond": 0.73}, "localised_orbitals": [{"eV": 0.47, "spin": "both", "filling": 1.0, "share_on_the_near_atoms": 0.61, "largest_shares": {"Si96": 0.11, "Ge81": 0.08, "Ge84": 0.08, "Si68": 0.06}}, {"eV": 0.56, "spin": "both", "filling": 1.0, "share_on_the_near_atoms": 0.66, "largest_shares": {"Si96": 0.17, "Ge84": 0.11, "Si70": 0.06, "Ge81": 0.05}}, {"eV": 1.43, "spin": "both", "filling": 0.0, "share_on_the_near_atoms": 0.59, "largest_shares": {"Si68": 0.13, "Ge81": 0.09, "Ge84": 0.07, "Si90": 0.05}}], "included_correction_for_periodic_images_eV": 0.13, "near_atoms_angstrom": {"Si68": [-0.83, -0.03, -1.65], "Ge84": [1.03, 1.66, -0.18], "Ge81": [1.0, -1.71, -0.21], "Si96": [-1.09, 0.07, 1.8], "Si67": [-2.51, 1.74, -1.85], "Si90": [2.58, -1.84, 1.69], "Si94": [2.55, 1.81, 1.78], "Si66": [-2.48, -1.8, -1.92], "Ge87": [-2.57, -1.82, 1.9], "Si93": [-2.65, 1.85, 1.96], "Si74": [0.05, 3.84, -0.03], "Si70": [2.71, 1.9, -1.96], "Si60": [0.05, 0.0, -3.85], "Ge69": [2.74, -1.92, -1.98], "Si82": [0.04, -3.9, -0.03], "Si108": [-0.15, 0.04, 3.95], "Ge106": [1.27, -1.9, 3.69]}}, "change of HSE06's formation energy in a cell of twice the area, eV": 0.04, "higher_forms_without_the_electronic_search": {"r²SCAN": [{"eV_higher": 1.22, "net_spin_moment_mu_B": 0, "new_bonds_angstrom": {"Si56–Si68": 2.56, "Si67–Ge84": 2.71, "Si67–Si96": 2.63}, "broken_bonds_angstrom": {"Si56–Si67": 3.96}}]}}, {"charge": "−3", "formation_energy_eV": {"HSE06": 6.14, "HISS": 7.55, "r²SCAN": 5.33}, "in_HSE06": {"net_spin_moment_mu_B": 1, "atoms": [{"atom": "Si68", "bonds_angstrom": {"Si60": 2.359, "Si66": 2.377, "Si67": 2.383}, "bond_angles_degrees": [97.5, 100.7, 101.8], "iao_charge": -0.08, "iao_charge_in_the_clean_stack": 0.0}, {"atom": "Si96", "bonds_angstrom": {"Si108": 2.356, "Si93": 2.371, "Ge87": 2.411}, "bond_angles_degrees": [100.2, 100.7, 101.7], "iao_charge": -0.15, "iao_charge_in_the_clean_stack": 0.03}, {"atom": "Ge84", "bonds_angstrom": {"Si74": 2.421, "Si70": 2.476, "Si94": 2.482}, "bond_angles_degrees": [97.3, 97.7, 99.3], "iao_charge": -0.18, "iao_charge_in_the_clean_stack": -0.09}, {"atom": "Ge81", "bonds_angstrom": {"Si82": 2.426, "Si90": 2.464, "Ge69": 2.51}, "bond_angles_degrees": [94.4, 97.4, 99.6], "iao_charge": -0.16, "iao_charge_in_the_clean_stack": -0.06}], "distances_across_the_defect_angstrom": {"Si68–Ge84": 3.04, "Si68–Ge81": 3.07, "Ge84–Ge81": 3.17, "Si96–Ge84": 3.17, "Si96–Ge81": 3.26, "Si68–Si96": 3.47}, "largest_move_of_a_host_atom_angstrom": {"within 5 Å": 0.52, "beyond": 0.78}, "hirshfeld_spins": {"Si68": 0.17, "Ge84": 0.1, "Ge81": 0.09, "Si96": 0.06}, "hyperfine_couplings_MHz": [{"atom": "Si68", "isotope": "Si-29", "isotropic": -382.9, "principal_values": [-414.4, -368.7, -365.6]}, {"atom": "Ge84", "isotope": "Ge-73", "isotropic": -130.3, "principal_values": [-137.5, -127.4, -126.0]}, {"atom": "Ge81", "isotope": "Ge-73", "isotropic": -106.2, "principal_values": [-112.7, -103.7, -102.2]}, {"atom": "Si96", "isotope": "Si-29", "isotropic": -89.6, "principal_values": [-98.4, -86.3, -84.2]}], "localised_orbitals": [{"eV": 0.86, "spin": "up", "filling": 1.0, "share_on_the_near_atoms": 0.65, "largest_shares": {"Ge84": 0.13, "Ge81": 0.1, "Si96": 0.08, "Si74": 0.06}}, {"eV": 0.91, "spin": "down", "filling": 1.0, "share_on_the_near_atoms": 0.63, "largest_shares": {"Si96": 0.17, "Ge81": 0.07, "Si68": 0.07, "Ge84": 0.05}}, {"eV": 0.99, "spin": "down", "filling": 1.0, "share_on_the_near_atoms": 0.66, "largest_shares": {"Ge84": 0.13, "Ge81": 0.09, "Si96": 0.08, "Si68": 0.06}}, {"eV": 1.2, "spin": "up", "filling": 1.0, "share_on_the_near_atoms": 0.61, "largest_shares": {"Si68": 0.11, "Ge81": 0.09, "Ge84": 0.08, "Si96": 0.07}}, {"eV": 1.68, "spin": "down", "filling": 0.0, "share_on_the_near_atoms": 0.58, "largest_shares": {"Si68": 0.13, "Ge84": 0.08, "Ge81": 0.07, "Si96": 0.04}}], "included_correction_for_periodic_images_eV": 0.3, "near_atoms_angstrom": {"Ge84": [1.05, 1.56, -0.1], "Ge81": [1.03, -1.61, -0.09], "Si68": [-1.01, 0.0, -1.71], "Si96": [-1.06, 0.08, 1.76], "Ge87": [-2.54, -1.82, 1.88], "Si94": [2.61, 1.83, 1.81], "Si67": [-2.59, 1.78, -1.91], "Si66": [-2.54, -1.8, -1.96], "Si90": [2.67, -1.89, 1.73], "Si93": [-2.63, 1.85, 1.95], "Si74": [0.09, 3.78, -0.03], "Si70": [2.69, 1.89, -1.93], "Ge69": [2.72, -1.92, -1.92], "Si60": [-0.01, 0.01, -3.85], "Si82": [0.1, -3.85, -0.02], "Si108": [-0.12, 0.04, 3.91], "Ge106": [1.31, -1.9, 3.71]}}, "change of HSE06's formation energy in a cell of twice the area, eV": 0.05, "higher_forms_without_the_electronic_search": {"r²SCAN": [{"eV_higher": 1.39, "net_spin_moment_mu_B": 1, "new_bonds_angstrom": {"Si56–Si68": 2.53}, "broken_bonds_angstrom": {"Si56–Si67": 3.92}}]}}], "HSE06's levels beyond that range, without the electronic search, eV": {"+2/+1": -0.36, "−3/−4": 1.52}, "agreement_of_the_functionals": {"formation_energies_of_one_sign": "5 of 5"}, "run_times": ["r²SCAN relaxation in our DFT code, 62 runs (230 to 231 atoms): 51 to 1,644 s each on 16 vCPUs (AMD EPYC, AMD EPYC 9755, Intel Xeon, Intel Xeon 6975P-C, Intel Xeon Platinum 8488C).", "search of the defect's forms with the learned potential PET-MAD, 2 runs (230 atoms): 288 to 452 s each on 16 vCPUs (AMD EPYC, Intel Xeon).", "r²SCAN single point with a search for lower states in our DFT code, 8 runs (230 to 231 atoms): 146 to 567 s each on 16 vCPUs (AMD EPYC, Intel Xeon).", "r²SCAN rough single points on the proposed forms in our DFT code, 6 runs (230 atoms): 69 to 259 s each on 16 vCPUs (AMD EPYC, AMD EPYC 9R45, Intel Xeon).", "relaxations with a learned potential, and not DFT, 14 runs (230 atoms): 4 to 13 s each on one shared H100.", "HSE06 relaxation in our DFT code, 9 runs (230 to 231 atoms): 279 to 1,583 s each on 16 vCPUs (AMD EPYC, Intel Xeon, Intel Xeon 6975P-C).", "HSE06 single point with a search for lower states in our DFT code (231 atoms): 31 s on one H200.", "HSE06 single point with a search for lower states in our DFT code, 12 runs (230 atoms): 590 to 4,438 s each on 32 vCPUs (AMD EPYC, AMD EPYC 9755, Intel Xeon).", "HISS single point with a search for lower states in our DFT code, 5 runs (230 atoms): 692 to 969 s each on 32 vCPUs (AMD EPYC, Intel Xeon).", "HISS single point with a search for lower states in our DFT code (231 atoms): 48 s on one H200.", "TASK single point with a search for lower states in our DFT code, 6 runs (230 to 231 atoms): 124 to 570 s each on 16 vCPUs (AMD EPYC, Intel Xeon).", "HSE06 relaxation in our DFT code (462 atoms): 39 s on one H200.", "HSE06 relaxation in our DFT code, 5 runs (461 atoms): 37 to 83 s each on one H100."]}